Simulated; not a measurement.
{"formula": "EuNi2SiP", "space_group": "I4mm", "property": "magnetic ground state among collinear orders", "method": {"name": "r²SCAN", "program": "dft", "known_error": "On compounds whose moments are Eu's in our tests, it told rightly whether a magnet has a net moment or is an antiferromagnet in 40 of 65, gave a net moment to 25 of the 51 antiferromagnets, and gave moments to all 6 that have no magnetic order. Its competing phases and elements may have used any of our builds. Put on one zero, their energies agreed within 0.13 meV per atom in nine of ten, but about one magnetic run in fifty ended in another state."}, "notes": ["The moments are spins alone, and a site's is that within a sphere whose radius is about 0.4 of its atom's shortest bond.", "r²SCAN puts Eu's filled 4f levels too high, which narrows the gap of a compound of divalent Eu or closes it, and its volume can be 5% too small. It also binds trivalent Eu too weakly, by about 0.6 eV for each Eu atom beyond its usual error, in our test against measurement.", "r²SCAN can choose the wrong magnetic order in a metal."], "caution": "Some of these results are doubtful; see the notes after them.", "values": {"magnetic_order": "antiferromagnetic", "kind_of_order_is_decided_in_this_method": true, "net_moment_μB_per_formula_unit": 0.0, "site_moments_μB": {"Eu": [6.61, -6.61]}, "list_of_orders": [{"order": "the ground state's order (spins opposed in all of the Eu–Eu pairs at 3.97 Å and half at 5.53 Å)", "energy_meV_per_magnetic_atom": -17.9}, {"order": "spins opposed in none of the Eu–Eu pairs at 3.97 Å and all at 5.53 Å", "energy_meV_per_magnetic_atom": -17.5}, {"order": "spins opposed in half of the Eu–Eu pairs at 3.97 Å and half at 5.53 Å", "energy_meV_per_magnetic_atom": -5.0}, {"order": "parallel spins", "energy_meV_per_magnetic_atom": 0}]}, "structure": {"cell": {"a": 3.965, "c": 9.53}, "sites": [["Eu", "2a", 0, 0, 0], ["Ni", "4b", 0, 0.5, 0.246], ["Si", "2a", 0, 0, 0.3688], ["P", "2a", 0, 0, 0.6255]], "relaxed_in": "r²SCAN", "starting_structure": "a calculated one from the Open Quantum Materials Database"}, "ground_state": {"method": "r²SCAN", "program": "dft", "energy_above_hull_meV_per_atom": 8}, "notes_on_the_results": {"notes": ["By their coarse meshes of k-points, the list's energies can be several meV off.", "Spins are opposed in all of the Eu–Eu pairs at 3.97 Å and in half at 5.53 Å. The spins form alternating (110) layers, 2.8 Å apart.", "This is the lowest state found from four collinear starts. The list's distances and energies, per Eu, are from rougher runs with fewer k-points, on the structure relaxed from parallel spins. With the two compared states relaxed and with the full k-points, this state lies 23 meV per Eu below parallel spins."]}}